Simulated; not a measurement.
{"formula": "ZrNiH3", "space_group": "Cmcm", "property": "Seebeck coefficient against doping and temperature", "of": {"carriers": "electrons"}, "method": {"name": "Boltzmann equation at a constant relaxation time, on HSE06's bands with spin–orbit coupling, as our own script fitted them to its levels and r²SCAN's", "program": "The DFT code and BoltzTraP2 26.3.1", "known_error": "In our tests on five undoped semimetals at 300 K, it had the wrong sign in two, and missed the measured coefficients by 8 to 79 μV/K, while it gave another, Fe₂VAl, a false gap of about 1 eV. In later tests with the DFT code on ScAs and WSi₂, whose bands overlap by over 1 eV, it had the right signs, and missed their small coefficients by up to 7 μV/K. Our only test on a doped crystal whose bands overlap by over 0.1 eV in r²SCAN was Cu₃SbSe₄, which is really a semiconductor, and there it missed measured coefficients by up to 370 μV/K."}, "notes": ["Each mass is that of one parabolic band with as many electrons and the same conductivity or Seebeck coefficient. Those are of the electrons alone, and count the undoped crystal's own among them.", "The values without an axis are for grains of all orientations side by side.", "While one sign of carrier conducts, the coefficient depends on how the relaxation time changes with energy, and not on its length. The second set of values has scattering in proportion to the density of states, which in doped crystals missed measurements by more, nearly always falling short, and sometimes had the wrong sign. Among undoped semimetals it had the measured sign in CoSi, NbP, NbAs, TaAs and ScAs, but on r²SCAN's bands not in Fe₂VAl.", "Doping only moves the Fermi level in the static crystal's bands, which is crude at 10²¹ per cm³. Phonon drag and polarons are left out, and whether the crystal can be so doped or so heated isn't calculated."], "caution": "Some of these results are doubtful; see the notes after them.", "structure": {"cell": {"a": 3.503, "b": 10.458, "c": 4.3}, "sites": [["Zr", "4c", 0, 0.1386, 0.25], ["Ni", "4c", 0, 0.4306, 0.25], ["H", "4c", 0, 0.9308, 0.25], ["H", "8f", 0, 0.3133, 0.501]], "relaxed_in": "r²SCAN", "starting_structure": "a calculated one from the Materials Project"}, "values": {"seebeck_coefficient_microvolt_per_K": null}, "ground_state": {"method": "r²SCAN", "program": "dft", "energy_above_hull_meV_per_atom": 0, "magnetic_order": "none"}, "notes_on_the_results": {"notes": ["The interpolation misses further points by about 26 meV, which is more than our check allows. So the figures are only a guide, and aren't counted as this crystal's values.", "The bands are r²SCAN's, corrected by a fit to HSE06's own levels at 88 k-points. Near the edges the fit misses a point that is left out of it by about 9 meV, on average.", "The bands have an overlap of 2.50 eV, against an overlap of 1.83 eV in r²SCAN with spin–orbit coupling. A narrow gap or an overlap can change much with the method, and these results with it.", "Within 0.3 eV of their bottom, the conduction bands have minima at a point near k = (0.35, 0, 0.5) (2 valleys). Here k is in the reciprocal axes of the conventional cell. Valleys with a barrier of under 15 meV between them count as one.", "BoltzTraP2 interpolated the bands from 677 k-points that symmetry leaves distinct, and misses further points in and around the overlap by about 26 meV.", "If the real crystal has a gap, even HSE06 may leave it too narrow or closed, since the structure was relaxed without one, which can move the bonds that set it.", "The undoped crystal's own electrons and holes change the coefficient by 10 μV/K or more up to 10²¹ per cm³ at 300 K, up to 10²¹ at 600 K and up to 10²¹ at 900 K, and the second set's often at heavier doping and lower temperature too. Those values, of which some even have their sign reversed, hang on the overlap, and on giving electrons and holes the same relaxation time.", "The undoped values hang on the overlap, and the coefficient above all on the assumption that electrons and holes have the same relaxation time. At 600 and 900 K the two sets disagree even in its sign, so the bands alone don't settle it.", "No doping that was calculated gives the coefficient the carriers' own sign, so they have no power factor."]}, "run_times": {"this_property": ["r²SCAN+SOC single point with band energies, 10 runs (10 atoms, 648 k-points): from 11 s (bands at 47 k-points) to 21 s (bands at 134 k-points) on 16 vCPUs (AMD EPYC), summing to 2.4 min.", "Gaussian-process model of a hybrid's correction to the bands, 4 runs: 1 to 2 s each on 4 vCPUs (AMD EPYC), summing to 5 s.", "HSE06+SOC single point with band energies, 3 runs (10 atoms, 72 k-points, light settings): from 32 s (bands at 26 k-points) to 40 s (bands at 20 k-points) on 16 vCPUs (AMD EPYC), summing to 1.8 min.", "BoltzTraP2, band interpolation and Boltzmann transport (10 atoms, 14 bands, 677 irreducible k-points): 51 s on 4 vCPUs (AMD EPYC).", "BoltzTraP2, band interpolation and search for valleys (10 atoms, 14 bands, 677 irreducible k-points): 34 s on 4 vCPUs (AMD EPYC).", "Together these used 73 vCPU-minutes."]}}